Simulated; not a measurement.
{"material": "amorphous C₅₃Si₂₆N₁₄O₇ at 2.955 g/cm³", "nominal_atomic_percent": {"C": 53.0, "N": 14.0, "O": 7.0, "Si": 26.0}, "how_its_cells_were_made": "Learned potentials (NEPs) cooled 6 melts of about 100 atoms (starting temperature 4500 to 4800 K) at 10 to 40 K/ps, at the stated density. Of several coolings of each, the amorphous one of lowest energy was annealed by the learned potential PET-MAD. The amorphous ones were 3 from NEP89. VASP, in r²SCAN+rVV10 without spin, then relaxed each glass's atoms at 0 K. Springs hindered gas molecules from forming while it was hot, and O from bonding to C or H. The density is an input. So fast a quench leaves far more dangling bonds than a real film has, and the composition may really crystallise or unmix.", "cells": 3, "density": {"method": "It's an input.", "g_per_cm3": 2.95}, "pressure": {"method": "The static pressure at that density, in r²SCAN+rVV10 by our DFT code.", "known_error": "It was within 1.5 GPa of VASP's in 19 films. It depends on the quench, and isn't a prediction of a deposited film's stress.", "gpa": 8.6}, "thermal_conductivity": {"method": "Calculated by the harmonic theory of Allen and Feldman, in r²SCAN+rVV10 without spin, by our plane-wave PAW DFT code. That relaxed each cell's atoms again at its volume, to 0.003 eV/Å, and found its force constants by perturbation theory, at 500 eV and the k-point (¼, ¼, ¼). They were interpolated to 4×4×4 wavevectors. The long-ranged forces of the Born charges are left out in every cell, where the filled and empty levels at that k-point, which may be a defect's, lie within 0.5 eV, and the levels there are smeared by 0.05 eV. A mode's diffusivity sums its couplings to the others by the heat flux, and we gave that sum's delta function a Gaussian's standard deviation of 2.1 to 2.2 meV, which is four spacings of the lower half of the modes. The modes have Bose–Einstein statistics, and the structure is frozen at every temperature. Anharmonicity, the long free paths of sound waves, any electrons' heat and a film's interfaces are left out.", "known_error": "It failed its check, and can read far too low. For 17 films of silicon nitride, silicon and carbon at room temperature, it gave a median 0.7 of the measured value, and 0.4 to 1.0 for eight in ten. It told them apart no better than one constant does. Hydrogenated silicon came out at a third of the measured value, and a bulk diamond-like carbon at under a tenth. Three carbon films read 0.8 to 1.5 at room temperature, and 0.4 to 0.9 at 100 K.", "numerical_tests": "In tests on ten networks' cells, more k-points moved the value at 300 K by 1% or less, and the Born charges' forces by up to 3%. Twice the atoms raised silicon's by 11%. VASP's force constants, with our own sum, agreed within about 1% in one cell.", "cautions": ["Some of these results are doubtful; see the notes after them."], "at_300_k_w_per_m_k": 1.31, "its_standard_error_over_the_cells": 0.03, "by_cell_at_300_k_w_per_m_k": {"1": 1.37, "2": 1.3, "3": 1.25}, "thermal_diffusivity_at_300_k_mm2_per_s": 0.618, "by_temperature_w_per_m_k": {"100 K": 0.443, "150 K": 0.741, "200 K": 0.983, "250 K": 1.17, "300 K": 1.31, "400 K": 1.49, "500 K": 1.61, "600 K": 1.68}, "notes_on_the_results": {"cautions": ["In every cell, halving or doubling the Gaussian changes the value at 100 K by 11 to 18%."]}}, "minimum_thermal_conductivity": {"method": "Cahill and Pohl's formula, for comparison, with the speeds of sound from Voigt's averages of VASP's r²SCAN+rVV10 elastic constants. For those a learned potential proposed how the ions follow a strain.", "known_error": "For 17 films, the value at 300 K was a median 0.75 of the measured one, and 0.55 to 1.5 for eight in ten. It told them apart no better than one constant does.", "longitudinal_and_transverse_speeds_km_per_s": [10.6, 5.99], "at_300_k_w_per_m_k": 1.7, "at_high_temperature_w_per_m_k": 2.8}, "thermodynamics": {"method": "Our harmonic sums over the same r²SCAN+rVV10 modes of our DFT code, at constant volume.", "known_error": "They weren't checked against measurements. They leave out anharmonicity, expansion, the glass transition and the configurational entropy.", "heat_capacity_j_per_g_k": {"100 K": 0.154, "150 K": 0.305, "200 K": 0.455, "250 K": 0.593, "300 K": 0.716, "400 K": 0.912, "500 K": 1.05, "600 K": 1.15}, "vibrational_entropy_at_300_k_j_per_k_and_mole_of_atoms": 8.44, "zero_point_energy_mev_per_atom": 131.0}, "vibrations": {"method": "Our sums over the same harmonic r²SCAN+rVV10 modes and Allen–Feldman diffusivities of our DFT code, with the cells pooled. A participation ratio is 1 where all atoms share a mode's energy equally.", "known_error": "They weren't checked against measurements. In four cells of various glasses, VASP's wavenumbers agreed within about 5 cm⁻¹ (root mean square). So small a cell describes the lowest band poorly, and overstates a localised mode's participation ratio.", "columns": ["per cent of the modes", "their mean diffusivity in mm²/s", "per cent of the conductivity at 300 K", "their mean participation ratio at Γ"], "by_wavenumber_per_cm": {"0 to 100": [0.9, 2.415, 6.9, 0.06], "100 to 200": [5.2, 1.022, 17.1, 0.38], "200 to 300": [8.8, 0.837, 22.0, 0.42], "300 to 400": [10.9, 0.689, 20.1, 0.42], "400 to 500": [10.1, 0.583, 13.6, 0.45], "500 to 600": [9.2, 0.489, 8.7, 0.46], "600 to 700": [8.7, 0.396, 5.5, 0.39], "700 to 800": [9.1, 0.272, 3.2, 0.37], "800 to 900": [7.7, 0.182, 1.4, 0.25], "900 to 1000": [7.0, 0.149, 0.8, 0.18], "1000 to 1100": [5.7, 0.114, 0.4, 0.16], "1100 to 1200": [4.8, 0.089, 0.2, 0.12], "1200 to 1300": [2.8, 0.074, 0.1, 0.13], "1300 to 1400": [2.8, 0.05, 0.0, 0.11], "1400 to 1500": [3.1, 0.071, 0.0, 0.11], "1500 to 1600": [2.4, 0.063, 0.0, 0.08], "1600 to 1700": [0.9, 0.01, 0.0, 0.05]}}, "notes_on_the_results": {"remarks": ["3 of the 6 melts ended with crystallites or stacked layers, and are left out."]}, "run_times": ["r²SCAN+rVV10 relaxation, perturbation theory and Allen–Feldman sums in our DFT code, 3 runs (100 atoms): 394 to 420 s each on 16 vCPUs (AMD EPYC, Intel Xeon)."]}